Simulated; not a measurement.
{"formula": "C15H9BrCl2O", "space_group": "P-1", "property": "orbital make-up of the electronic states", "method": {"name": "r²SCAN+rVV10, with Löwdin's projections of the states", "program": "our DFT code", "known_error": "In our tests on 61 crystals, our DFT code and VASP agreed within 0.05 eV on a centre and 1 point on a share nine times in ten, but another choice of orbitals often changes a share by 10 to 60% of itself, and typically moves a centre by 0.1 eV, or by 0.3 for an early metal's d and 0.7 for a metal's p."}, "notes": ["Our DFT code projects the states on free atoms' orbitals, made orthogonal by Löwdin's method, and our own script averages over energy, so counts and shares are approximate.", "A shell's centre is the mean energy of the middle 80% of its filled states, over all its element's atoms, and its marks are the means around their 10% and 90% points. Its count includes its share of the bonds, so a formally empty shell has one too.", "What a shell has below the lowest energy that is counted, as in the 2s bands of N, O and F, is left out, so its count can be short.", "Energies are from the valence-band top, and states are counted down to −12 eV. A shell may have gaps between its marks, so its centre is a mean and needn't be a level. Weight in a distant band can pull a mark far out, and the centre too.", "The shares of the highest filled and the lowest empty state are means over any states that are degenerate with them. Those within 0.3 eV can differ, since a flatter band nearby can outweigh that state.", "The rest of the states lies in shells that aren't named, such as most elements' outer s, or in no orbital, as between the atoms.", "These states are calculated without spin–orbit coupling, which would split Br 4p.", "The remaining notes are on the crystal's structure and ground state.", "In a crystal of molecules, the gap in r²SCAN+rVV10 was typically 35 to 45% narrower than by G₀W₀ in our tests."], "values": {"filled_shells": {"C 2p": {"electrons_per_atom": 2.7, "centre_eV": -4.81, "lower_mark_eV": -9.4, "upper_mark_eV": -0.9}, "H 1s": {"electrons_per_atom": 0.7, "centre_eV": -5.76, "lower_mark_eV": -9.8, "upper_mark_eV": -3.2}, "O 2p": {"electrons_per_atom": 4.6, "centre_eV": -2.94, "lower_mark_eV": -6.3, "upper_mark_eV": -0.4}, "Br 4p": {"electrons_per_atom": 5.0, "centre_eV": -2.23, "lower_mark_eV": -5.5, "upper_mark_eV": -0.9}, "Cl 3p": {"electrons_per_atom": 5.0, "centre_eV": -3.18, "lower_mark_eV": -6.6, "upper_mark_eV": -1.1}}, "shares_within_0.3_eV_of_the_valence_band_top_percent": {"C 2p": 70, "Br 4p": 15, "O 2p": 11, "Cl 3p": 3, "the rest": 1}, "shares_within_0.3_eV_of_the_conduction_band_bottom_percent": {"C 2p": 78, "O 2p": 15, "Cl 3p": 1, "Br 4p": 1, "the rest": 4}, "shares_of_the_highest_filled_state_percent": {"C 2p": 76, "Br 4p": 18, "O 2p": 5, "Cl 3p": 1, "the rest": 1}, "shares_of_the_lowest_empty_state_percent": {"C 2p": 77, "O 2p": 16, "Cl 3p": 2, "Br 4p": 1, "the rest": 4}}, "structure": {"cell": {"a": 5.835, "b": 7.466, "c": 14.687, "alpha": 82.67, "beta": 88.97, "gamma": 88.17}, "sites": [["C", "2i", 0.0131, 0.2953, 0.46], ["C", "2i", 0.0427, 0.4863, 0.2112], ["C", "2i", 0.0597, 0.6098, 0.6307], ["C", "2i", 0.0992, 0.3977, 0.2968], ["C", "2i", 0.1134, 0.8387, 0.3883], ["C", "2i", 0.1668, 0.7769, 0.4758], ["C", "2i", 0.1719, 0.4258, 0.802], ["C", "2i", 0.1921, 0.9415, 0.2259], ["C", "2i", 0.276, 0.5257, 0.6448], ["C", "2i", 0.265, 0.9221, 0.3174], ["C", "2i", 0.33, 0.4317, 0.7297], ["C", "2i", 0.3292, 0.0186, 0.1546], ["C", "2i", 0.3824, 0.9327, 0.735], ["C", "2i", 0.4586, 0.919, 0.825], ["C", "2i", 0.4807, 0.9866, 0.3357], ["H", "2i", 0.0626, 0.1778, 0.6318], ["H", "2i", 0.0254, 0.8938, 0.2106], ["H", "2i", 0.2663, 0.3317, 0.3077], ["H", "2i", 0.2183, 0.8794, 0.7207], ["H", "2i", 0.2714, 0.0304, 0.0844], ["H", "2i", 0.341, 0.7788, 0.5002], ["H", "2i", 0.4017, 0.529, 0.5894], ["H", "2i", 0.4943, 0.3619, 0.741], ["H", "2i", 0.4586, 0.0254, 0.5944], ["O", "2i", 0.2186, 0.2776, 0.4781], ["Br", "2i", 0.2723, 0.8095, 0.9219], ["Cl", "2i", 0.2393, 0.3084, 0.9068], ["Cl", "2i", 0.2368, 0.4893, 0.1217]], "relaxed_in": "r²SCAN+rVV10", "starting_structure": "a measured one from the Crystallography Open Database"}, "ground_state": {"method": "r²SCAN+rVV10", "program": "our DFT code", "energy_above_hull_meV_per_atom": 230, "magnetic_order": "none"}, "notes_on_the_results": {"notes": ["The remaining notes are on the crystal's structure and ground state.", "Its volume ends 6% smaller than in the measured structure from which it began. The calculation leaves out thermal and zero-point expansion."]}, "run_times": {"this_property": ["Our DFT code, r²SCAN+rVV10 single point with density of states (56 atoms, 60 k-points, 320-point k-mesh for the density of states): 3.3 min on 16 vCPUs (Intel Xeon)."]}}